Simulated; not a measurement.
{"formula": "MnSbS3", "space_group": "Pnma", "property": "relaxed structure and formation energy", "method": {"name": "r²SCAN+rVV10", "program": "dft", "known_error": "On layered crystals in our tests, it missed measured formation enthalpies by 0.08 eV per atom and volumes by 1.9% on average. Its competing phases and elements may have used one too. Put on one zero, their energies agreed within 0.13 meV per atom in nine of ten, but about one magnetic run in fifty ended in another state."}, "notes": ["A learned potential took the relaxation's first steps, and DFT finished it. No distortion of lower symmetry was looked for, except any that an order of spins or orbitals brings, so the crystal may be unstable against one.", "The values with spin–orbit coupling rest on a further run, with no atom moved and the spins started along c. All the others leave it out.", "The hull is built from a list of measured and predicted phases of these elements, in the same method. Most of those were relaxed by a learned potential and then loosely by DFT, which in a few left the potential's cell as it was.", "In our tests the cohesive energies of 22 transition metals missed by 0.4 eV per atom on average, and a compound carries its elements' errors in proportion.", "A label such as S1 counts that element's sites, in the structure's order.", "r²SCAN+rVV10 can give a metal moments that are too large, or that the real one lacks, and can choose the wrong order."], "caution": "Some of these results are doubtful; see the notes after them.", "structure": {"cell": {"a": 8.684, "b": 3.737, "c": 12.821}, "sites": [["Mn", "4c", 0.1448, 0.25, 0.0432], ["Sb", "4c", 0.0223, 0.25, 0.6474], ["S", "4c", 0.1661, 0.25, 0.4785], ["S", "4c", 0.2878, 0.25, 0.2008], ["S", "4c", 0.5065, 0.25, 0.6076]], "relaxed_in": "r²SCAN+rVV10", "before_relaxation": {"source": "a calculated one from the Alexandria database", "space_group": "Pnma", "cell": {"a": 8.877, "b": 3.747, "c": 12.853}, "sites": [["Mn", "4c", 0.1485, 0.25, 0.0432], ["Sb", "4c", 0.0235, 0.25, 0.6474], ["S", "4c", 0.1686, 0.25, 0.4774], ["S", "4c", 0.2896, 0.25, 0.2013], ["S", "4c", 0.4999, 0.25, 0.6071]]}}, "values": {"formation_energy_eV_per_atom": -0.614, "energy_above_hull_meV_per_atom": 6, "cohesive_energy_eV_per_atom": 3.71, "band_gap_eV": 0.0, "states_at_fermi_level_per_eV_per_atom": 0.09, "unenhanced_sommerfeld_coefficient_mJ_per_K2_per_mol_of_atoms": 0.22, "density_g_per_cm3": 4.36, "volume_Å3_per_atom": 20.8, "magnetic_order": "antiferromagnetic", "kind_of_order_is_decided_in_this_method": true, "net_moment_μB_per_formula_unit": 0.0, "formation_energy_with_spin_orbit_eV_per_atom": -0.609, "band_gap_with_spin_orbit_eV": 0.0, "states_at_fermi_level_with_spin_orbit_per_eV_per_atom": 0.09, "dimensions_of_bonding": 2, "is_polar": false, "nearest_neighbours_Å": {"Mn–S": 2.28, "Sb–S": 2.5}, "neighbours": {"Mn": "6 S at 2.28 to 2.62 Å [MnS₆ octahedron, uneven bonds, angles 84 to 101°]", "Sb": "6 S (3 at 2.50 to 2.58 and 3 at 2.96 to 3.14 Å)", "S1": "3 Sb (1 at 2.50 and 2 at 2.96 Å) and 2 Mn at 2.62 Å", "S2": "1 Mn at 2.37 Å and 2 Sb at 2.58 Å", "S3": "3 Mn (1 at 2.28 and 2 at 2.43 Å) and 1 Sb at 3.14 Å"}, "shortest_distances_of_other_pairs_Å": {"Mn–Mn": 3.32, "Mn–Sb": 3.69, "Sb–Sb": 3.74}, "lowest_mixture_of_other_formulas": [{"formula": "Sb2S3", "space_group": "Pnma", "share_of_atoms": 0.5, "formation_energy_eV_per_atom": -0.319, "structure_is_from": "the Materials Project"}, {"formula": "MnS2", "space_group": "P-3m1", "share_of_atoms": 0.3, "formation_energy_eV_per_atom": -0.8, "structure_is_by_analogy": true}, {"formula": "MnS", "space_group": "F-43m", "share_of_atoms": 0.2, "formation_energy_eV_per_atom": -1.103, "structure_is_from": "the Materials Project"}], "energy_above_that_mixture_meV_per_atom": 6}, "notes_on_the_results": {"notes": ["The states at the Fermi level are averaged over about 0.1 eV. Its bands overlap so little that this average may be what gives it most of them, so they and the Sommerfeld coefficient are only rough.", "Through its 6 S, Mn shares edges with 4 Mn and 3 Sb, and corners with 5 Sb. Through its 6 S, Sb shares edges with 3 Mn and 4 Sb, and corners with 5 Mn.", "The strongest bonds, judged by their lengths, form layers, and the shortest contact between those is Sb–S at 3.14 Å.", "The formation energy is relative to antiferromagnetic δ-Mn (lower in r²SCAN+rVV10 than its usual form), rhombohedral Sb and orthorhombic S₈.", "The MnS in the mixture lies 13 meV per atom below its usual form, which is in space group Fm-3m (COD 9008675).", "Learned potentials relaxed some other structures of this formula and put them higher, and DFT didn't calculate them. The nearest is in space group C2/m, and is estimated to lie about 155 meV per atom higher.", "The relaxed crystal is itself among the listed phases, one built by analogy with a form of CrSbS₃.", "Against the structure on which the magnetic orders were first compared, the lowest one's relaxation strains the crystal by up to 1.2% and shifts atoms by up to 0.07 Å.", "Any gap is under 0.05 eV, as the valence and conduction bands touch or nearly do. They are at most 0.03 eV apart.", "With spin–orbit coupling any gap is at most 0.02 eV.", "Its bands, in r²SCAN+rVV10, touch or overlap only slightly, and that functional can close a real gap."]}, "run_times": {"relaxation_and_ground_state": ["The learned potential PET-OMat, first guess at the structure, which DFT may not use (20 atoms): 8 s on 4 vCPUs (Intel Xeon).", "r²SCAN+rVV10 single point (20 atoms, 24 k-points, spin-polarised): 29 s on 4 vCPUs (AMD EPYC).", "r²SCAN+rVV10 single point, 18 runs (spin-polarised, light settings): from 15 s (20 atoms, 144 k-points) to 1.8 min (80 atoms, 54 k-points) on 16 vCPUs (AMD EPYC), summing to 8.8 min.", "r²SCAN+rVV10 relaxation, 9 runs (spin-polarised): from 40 s (20 atoms, 216 k-points, 3 steps) to 1.8 min (20 atoms, 84 k-points, 11 steps) on 16 vCPUs (AMD EPYC), summing to 9.5 min.", "r²SCAN+rVV10 single point with band energies, 2 runs (40 atoms, 112 k-points, spin-polarised): 1.7 min (bands at 31 k-points) and 2.6 min (bands at 111 k-points) on 16 vCPUs (AMD EPYC).", "r²SCAN+rVV10 single point with density of states (40 atoms, 30 k-points, 240-point k-mesh for the density of states, spin-polarised): 2.2 min on 16 vCPUs (AMD EPYC).", "r²SCAN+rVV10+SOC single point with density of states (40 atoms, 30 k-points, 240-point k-mesh for the density of states): 66 min on 16 vCPUs (AMD EPYC).", "r²SCAN+rVV10+SOC single point with band energies (40 atoms, 30 k-points, bands at 14 k-points): 35 min on 16 vCPUs (AMD EPYC).", "Together these used 34 vCPU-hours."]}}